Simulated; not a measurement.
{"series": "Capture at the levels of Fe_Si in β-Si₃N₄", "what_changes": "the charge", "about": "These values are gathered from the members' own records, and the series may have further members that aren't given here. A pair of members is compared in the methods that have both. The methods disagree on it if two put it in opposite orders, each by more than any stated margin, and it's otherwise too close to tell if one is within that margin. Signs are counted likewise. A percentage is null where the mean size is within the margin. Agreement between methods doesn't show that they're right.", "quantities": [{"quantity": "the level above the valence band, in eV", "methods_and_checks": ["DFT, in supercells of 120 to 224 sites, with the screened hybrid HSE06, r²SCAN with 1/ε∞ of exact exchange (DD-r²SCAN), the middle-range hybrid HISS and plain r²SCAN. Each has its own band edges and its own curves, along the line between the two charges' minima. A small v is a vacancy. HSE06's levels passed their lab check, missing 55 measured ones, mostly in Si, Ge and GaN, by 0.13 eV on average (10% of the gap), while HISS's and r²SCAN's failed it. HSE06's differences within a host missed by 0.14 eV, nearly their own mean size, its only three in oxides were about 0.4 eV too shallow, and no gate oxide or silicon nitride was checked."], "members": [{"member": "(0/-1)", "note": "Its own record has further notes.", "HSE06": 0.74, "DD-r²SCAN": 1.26, "HISS": 1.14, "r²SCAN": 0.58}, {"member": "(-1/-2)", "HSE06": 3.69, "DD-r²SCAN": 4.34, "HISS": 3.92, "r²SCAN": 3.34}], "agreement": {"margin": 0.03, "all methods": {"on_each_member's_sign": {"agree": 2, "disagree": 0}, "on_each_pair's_order": {"agree": 1, "disagree": 0}}, "DD-r²SCAN against HSE06": {"on_each_member's_sign": {"agree": 2, "disagree": 0}, "on_each_pair's_order": {"agree": 1, "disagree": 0}, "mean_difference": 0.585, "mean_absolute_difference_as_percent_of_the_mean_size": 26.4, "mean_absolute_difference_in_changes_between_members_as_percent_of_their_mean_size": 4.4}, "HISS against HSE06": {"on_each_member's_sign": {"agree": 2, "disagree": 0}, "on_each_pair's_order": {"agree": 1, "disagree": 0}, "mean_difference": 0.315, "mean_absolute_difference_as_percent_of_the_mean_size": 14.2, "mean_absolute_difference_in_changes_between_members_as_percent_of_their_mean_size": 5.8}, "r²SCAN against HSE06": {"on_each_member's_sign": {"agree": 2, "disagree": 0}, "on_each_pair's_order": {"agree": 1, "disagree": 0}, "mean_difference": -0.255, "mean_absolute_difference_as_percent_of_the_mean_size": 11.5, "mean_absolute_difference_in_changes_between_members_as_percent_of_their_mean_size": 6.4}}}, {"quantity": "the mean of the two charges' relaxation energies, in eV", "methods_and_checks": ["DFT, in supercells of 120 to 224 sites, with the screened hybrid HSE06, r²SCAN with 1/ε∞ of exact exchange (DD-r²SCAN), the middle-range hybrid HISS and plain r²SCAN. Each has its own band edges and its own curves, along the line between the two charges' minima. A small v is a vacancy. These missed their lab check: 20 in HSE06, mostly in GaN, were too large by 0.17 eV on average (53% of their mean), as an offset and not a factor, though changes within a host were good to 28%."], "members": [{"member": "(0/-1)", "note": "Its own record has further notes. HSE06's and r²SCAN's rest on an extended curve.", "HSE06": 0.67, "DD-r²SCAN": 0.8, "HISS": 0.85, "r²SCAN": 0.6}, {"member": "(-1/-2)", "HSE06": 0.6, "DD-r²SCAN": 0.64, "HISS": 0.67, "r²SCAN": 0.55}], "agreement": {"margin": 0.03, "all methods": {"on_each_member's_sign": {"agree": 2, "disagree": 0}, "on_each_pair's_order": {"agree": 1, "disagree": 0}}, "DD-r²SCAN against HSE06": {"on_each_member's_sign": {"agree": 2, "disagree": 0}, "on_each_pair's_order": {"agree": 1, "disagree": 0}, "mean_difference": 0.085, "mean_absolute_difference_as_percent_of_the_mean_size": 13.4, "mean_absolute_difference_in_changes_between_members_as_percent_of_their_mean_size": 128.6}, "HISS against HSE06": {"on_each_member's_sign": {"agree": 2, "disagree": 0}, "on_each_pair's_order": {"agree": 1, "disagree": 0}, "mean_difference": 0.125, "mean_absolute_difference_as_percent_of_the_mean_size": 19.7, "mean_absolute_difference_in_changes_between_members_as_percent_of_their_mean_size": 157.1}, "r²SCAN against HSE06": {"on_each_member's_sign": {"agree": 2, "disagree": 0}, "on_each_pair's_order": {"agree": 1, "disagree": 0}, "mean_difference": -0.06, "mean_absolute_difference_as_percent_of_the_mean_size": 9.4, "mean_absolute_difference_in_changes_between_members_as_percent_of_their_mean_size": 28.6}}}]}